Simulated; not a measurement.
{"formula": "VMo2Te6", "space_group": "C2/m", "property": "one free layer's structure and bands, and the energy to peel it off the crystal", "method": {"name": "r²SCAN+rVV10", "program": "dft", "known_error": "Layers with moments or a Hubbard U are all but untested against measurement, and in our tests of r²SCAN+rVV10 on others its exfoliation energies lay within the wide scatter of measurements for three crystals and 35% under the one measurement for a fourth, and of gapless layers only graphene has been compared, whose work function it put 0.3 eV too low."}, "notes": ["The layer's values leave out spin–orbit coupling.", "The free layer keeps the order of spins that it has within the crystal, and no other was tried.", "r²SCAN can give a metal moments that the real one lacks, so the layer's may be false, and so may the bands that it has with them.", "The shortest contact between the crystal's layers is Te–Te.", "The layer was relaxed with about 14 Å of vacuum between its images, keeping its symmetry, and wasn't tested for distortions or unstable vibrations. Its cell is converged to about 0.3% by its stress, with any steps made between relaxations in fixed cells.", "The space group and the ground state are the bulk crystal's, as are the sizes of the errors in the later notes, though their warnings about the method hold for the layer too.", "The remaining notes are on the crystal's structure and ground state.", "r²SCAN+rVV10 can give a metal moments that are too large, or that the real one lacks, and can choose the wrong order."], "caution": "Some of these results are doubtful; see the notes after them.", "values": {"exfoliation_energy_meV_per_Å2": 22.7, "exfoliation_energy_meV_per_atom": 87, "exfoliation_energy_from_a_better_stacking_meV_per_Å2": 23.3, "layer_band_gap_eV": 0.0, "layer_states_at_fermi_level_per_eV_per_atom": 0.39, "layer_work_function_eV": 4.96, "layer_magnetic_order": "antiferromagnetic", "layer_thickness_between_outermost_nuclei_Å": 4.07, "layer_strain_when_freed_percent": {"least": -1.8, "greatest": -1.1}, "layer_spacing_in_the_crystal_Å": 6.8, "shortest_contact_between_layers_Å": 3.9}, "structure": {"free_layer": {"layer_group_in_its_standard_setting": "c2/m11", "cell": {"a": 3.404, "b": 19.816, "gamma": 90.0}, "columns": ["element", "x", "y", "height_Å", "moment_within_its_sphere_μB"], "atoms": [["V", 0.0, 0.0, 0.0, 1.78], ["V", 0.5, 0.5, 0.0, -1.78], ["Mo", 0.0, 0.6908, -0.079, -0.14], ["Mo", 0.5, 0.1908, -0.079, 0.14], ["Mo", 0.0, 0.3092, 0.079, -0.14], ["Mo", 0.5, 0.8092, 0.079, 0.14], ["Te", 0.0, 0.2245, -2.037, -0.01], ["Te", 0.5, 0.7245, -2.037, 0.01], ["Te", 0.0, 0.5667, -1.641, 0.08], ["Te", 0.5, 0.0667, -1.641, -0.08], ["Te", 0.0, 0.8857, -1.572, -0.03], ["Te", 0.5, 0.3857, -1.572, 0.03], ["Te", 0.0, 0.1143, 1.572, -0.03], ["Te", 0.5, 0.6143, 1.572, 0.03], ["Te", 0.0, 0.4333, 1.641, 0.08], ["Te", 0.5, 0.9333, 1.641, -0.08], ["Te", 0.0, 0.7755, 2.037, -0.01], ["Te", 0.5, 0.2755, 2.037, 0.01]], "relaxed_in": "r²SCAN+rVV10"}, "bulk_crystal": {"cell": {"a": 17.554, "b": 3.441, "c": 8.172, "beta": 107.07}, "sites": [["V", "2a", 0, 0, 0], ["Mo", "4i", 0.3105, 0, 0.6098], ["Te", "4i", 0.1571, 0, 0.6128], ["Te", "4i", 0.1654, 0, 0.1074], ["Te", "4i", 0.482, 0, 0.7356]], "relaxed_in": "r²SCAN+rVV10", "starting_structure": "a calculated one from the Alexandria database"}}, "ground_state": {"method": "r²SCAN+rVV10", "program": "dft", "energy_above_hull_meV_per_atom": 81, "magnetic_order": "antiferromagnetic"}, "notes_on_the_results": {"notes": ["By an estimate from runs of rigid layers, the crystal would gain 0.6 meV/Å² by sliding its layers to another stacking.", "The cell given is the layer's magnetic one, with 2 times the area of its chemical cell."]}, "run_times": {"this_property": ["r²SCAN+rVV10 single point, 11 runs (18 atoms, spin-polarised): from 31 s (48 k-points, cell with vacuum) to 4.8 min (480 k-points) on 16 vCPUs, summing to 22 min.", "r²SCAN+rVV10 relaxation in a fixed cell, 4 runs (18 atoms, 48 k-points, spin-polarised, cell with vacuum): from 40 s (5 steps) to 67 s (6 steps) on 16 vCPUs (AMD EPYC), summing to 3.7 min.", "r²SCAN+rVV10 single point with band energies (18 atoms, 48 k-points, bands at 97 k-points, spin-polarised, cell with vacuum): 2.4 min on 16 vCPUs (AMD EPYC).", "Together these used 7.5 vCPU-hours."]}}